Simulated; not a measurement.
{"formula": "C8H11N3O6S", "space_group": "P-1", "property": "spin–orbit splittings at the band edges", "method": {"name": "r²SCAN with spin–orbit coupling", "program": "dft", "known_error": "In our tests on 11 semiconductors with no atom heavier than tellurium, r²SCAN's split-off energies were typically 5% under the measured ones (in Carrier and Wei, arXiv:cond-mat/0403409), while its gaps are usually too narrow, and its spin splittings have had only one test against measurement (Sakano et al., arXiv:1205.3005)."}, "notes": ["The bands, and so the gap, were made self-consistent with spin–orbit coupling, with no atom moved.", "The crystal has an inversion, which with time reversal keeps every level twofold, so no band's spins are split.", "Coordinates of k are in the reciprocal axes of the conventional cell.", "The remaining notes are on the crystal's structure and ground state.", "In a crystal of molecules, the gap in r²SCAN+rVV10 was typically 35 to 45% narrower than by G₀W₀ in our tests."], "structure": {"cell": {"a": 7.324, "b": 8.744, "c": 10.075, "alpha": 84.84, "beta": 74.42, "gamma": 62.41}, "sites": [["C", "2i", 0.0237, 0.2705, 0.003], ["C", "2i", 0.189, 0.7042, 0.6016], ["C", "2i", 0.2085, 0.5399, 0.5849], ["C", "2i", 0.2267, 0.7956, 0.4875], ["C", "2i", 0.2626, 0.4685, 0.4518], ["C", "2i", 0.2851, 0.2948, 0.4359], ["C", "2i", 0.2827, 0.724, 0.3552], ["C", "2i", 0.2987, 0.5631, 0.3374], ["H", "2i", 0.0419, 0.1129, 0.8571], ["H", "2i", 0.0563, 0.4011, 0.1441], ["H", "2i", 0.1449, 0.7594, 0.7041], ["H", "2i", 0.2004, 0.3383, 0.6646], ["H", "2i", 0.2158, 0.9217, 0.5011], ["H", "2i", 0.2652, 0.5586, 0.8836], ["H", "2i", 0.2821, 0.1135, 0.8561], ["H", "2i", 0.2737, 0.694, 0.9936], ["H", "2i", 0.2901, 0.2821, 0.0173], ["H", "2i", 0.3419, 0.5077, 0.235], ["H", "2i", 0.3565, 0.1222, 0.2982], ["O", "2i", 0.113, 0.969, 0.195], ["O", "2i", 0.1749, 0.4527, 0.6982], ["O", "2i", 0.2578, 0.2074, 0.5351], ["O", "2i", 0.3364, 0.2424, 0.3064], ["O", "2i", 0.4486, 0.7189, 0.0929], ["O", "2i", 0.4422, 0.9276, 0.2405], ["N", "2i", 0.1222, 0.1608, 0.8947], ["N", "2i", 0.1326, 0.3204, 0.0596], ["N", "2i", 0.187, 0.668, 0.9437], ["S", "2i", 0.3228, 0.8441, 0.2103]], "relaxed_in": "r²SCAN+rVV10", "starting_structure": "a measured one from the Crystallography Open Database"}, "values": {"r²SCAN_gap_without_the_coupling_eV": 3.39, "r²SCAN_gap_with_the_coupling_eV": 3.39, "valence_top_at": "Γ", "conduction_bottom_at": "zone-boundary point k = (0, 0, 0.5)", "valence_spin_splitting_meV": 0, "valence_spin_splitting_coefficient_α_eV_Å": 0, "conduction_spin_splitting_meV": 0, "conduction_spin_splitting_coefficient_α_eV_Å": 0}, "ground_state": {"method": "r²SCAN+rVV10", "program": "dft", "energy_above_hull_meV_per_atom": 138, "magnetic_order": "none"}, "notes_on_the_results": {"notes": ["Without the coupling, neither edge is a threefold level that lies clear of the other bands, so no split-off energy is given.", "The remaining notes are on the crystal's structure and ground state.", "Its volume ends 5% smaller than in the measured structure from which it began. The calculation leaves out thermal and zero-point expansion."]}, "run_times": {"this_property": ["r²SCAN single point, 2 runs (58 atoms): 7 s (18 k-points) and 17 s (75 k-points) on 16 vCPUs (AMD EPYC).", "r²SCAN single point with band energies, 2 runs (58 atoms, 18 k-points): 10 s (bands at 14 k-points) and 21 s (bands at 93 k-points) on 16 vCPUs (AMD EPYC).", "r²SCAN+SOC single point with band energies (58 atoms, 18 k-points, with a search for the band edges over many further k-points): 27 s on 16 vCPUs (AMD EPYC).", "Together these used 22 vCPU-minutes."]}}